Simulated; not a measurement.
{"formula": "HoRh", "space_group": "Pm-3m", "property": "relaxed structure and ground state", "method": {"name": "BEEF-vdW", "program": "VASP 6.6.1", "in_general": "The crystal is relaxed with density functional theory in VASP, a plane-wave PAW code, using BEEF-vdW, a nonlocal van der Waals functional that was trained on molecules, solids and surfaces, with spin. DFT starts from a learned potential's guess (PET-MAD or PET-OMat) where that lies near the starting structure, and from the starting structure too where the guess goes far. A few collinear magnetic orders are tried wherever a moment survives, and the relaxation keeps the starting symmetry unless such an order lowers it. All this is at 0 K, for perfectly ordered crystals, without zero-point energy, spin–orbit coupling or a Hubbard U. VASP gives the energies, forces and stresses, and our own optimiser moves the atoms and the cell, with the stress corrected for the finite cutoff.", "caveats": ["Holding 4f in the core can leave false steps in formation energy against La and Lu, which keep it in the valence. We haven't measured them in BEEF-vdW. A frozen 4f shell overstates the lanthanides' contraction. In our r²SCAN tests against measured cells, insulators' volumes were typically 2% too large with Pr or Nd and 1 to 2% too small with Dy to Tm, against 0.5% too large with Y, La or Lu.", "Our PAW files hold the 4f electrons of Ho in the core, as those of a trivalent ion, so its 4f moments and levels are left out unless a method treats that shell by name."]}, "notes": ["Ho is calculated as trivalent, with its 4f electrons held in the core, so their moment and levels are left out.", "Holding 4f in the core can leave false steps in formation energy against La and Lu, which keep it in the valence. We haven't measured them in BEEF-vdW. A frozen 4f shell overstates the lanthanides' contraction. In our r²SCAN tests against measured cells, insulators' volumes were typically 2% too large with Pr or Nd and 1 to 2% too small with Dy to Tm, against 0.5% too large with Y, La or Lu."], "values": {"volume_Å3_per_atom": 20.04, "density_g_per_cm3": 11.1, "formation_energy_eV_per_atom": -0.936, "band_gap_eV": 0.0, "magnetic_order_without_4f_moments": "none"}, "structure": {"cell": {"a": 3.422}, "sites": [["Ho", "1a", 0, 0, 0], ["Rh", "1b", 0.5, 0.5, 0.5]], "relaxed_in": "BEEF-vdW", "starting_structure": "a measured one from the Crystallography Open Database", "before_relaxation": {"space_group": "Pm-3m", "cell": {"a": 3.377}, "sites": [["Ho", "1a", 0, 0, 0], ["Rh", "1b", 0.5, 0.5, 0.5]]}}, "measured": ["Measured at an unlisted temperature: a = 3.377 Å (Chamard-Bois et al., Solid State Communications 10, 685, 1972; COD 1523385). The relaxed volume is 4.0% larger."], "notes_on_the_results": {"notes": ["Relaxed HoRh: space group Pm-3m, 2 atoms in the primitive cell, 20.04 Å³ per atom, 11.10 g/cm³", "Neighbours: Ho has 8 Rh at 2.96 Å and 6 Ho at 3.42 Å. Rh has 8 Ho at 2.96 Å and 6 Rh at 3.42 Å.", "Formation energy: −0.936 eV per atom, from hcp Ho (space group P6_3/mmc) and fcc Rh (space group Fm-3m).", "Magnetism: no moments. No lower state came from starting with parallel spins. The first, coarse run had moments, which died in the relaxation. Ho's 4f moment is left out, since its 4f electrons are held in the core.", "Band gap (BEEF-vdW): none, so it is a metal. The density of states at the Fermi level, averaged over about 0.1 eV, is 0.47 per eV per atom."]}, "run_times": {"this_calculation": ["VASP, BEEF-vdW single point, 3 runs (2 atoms, light settings): from 18 s (11×11×11 k-mesh, spin-polarised) to 42 s (108 k-points, spin-polarised) on 16 vCPUs, summing to 87 s.", "The learned potential PET-OMat, finite-difference Hessian to precondition DFT's relaxation, 3 runs (2 atoms): 6 to 9 s each on 4 vCPUs (AMD EPYC), summing to 23 s.", "VASP, BEEF-vdW relaxation, 3 runs (2 atoms): from 40 s to 77 s (both of those: 1,024 k-points, spin-polarised, 2 steps) on 16 vCPUs, summing to 3.2 min.", "VASP, BEEF-vdW single point with band energies (2 atoms, 1,024 k-points, bands at 118 k-points): 21 s on 16 vCPUs (Intel Xeon).", "Together these used 81 vCPU-minutes."]}}